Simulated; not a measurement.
{"formula": "Eu2PBr", "space_group": "R-3m", "property": "orbital make-up of the electronic states", "method": {"name": "r²SCAN+rVV10, with Löwdin's projections of the states", "program": "our DFT code", "known_error": "In our tests on 61 crystals, our DFT code and VASP agreed within 0.05 eV on a centre and 1 point on a share nine times in ten, but another choice of orbitals often changes a share by 10 to 60% of itself, and typically moves a centre by 0.1 eV, or by 0.3 for an early metal's d and 0.7 for a metal's p."}, "notes": ["Our DFT code projects the states on free atoms' orbitals, made orthogonal by Löwdin's method, and our own script averages over energy, so counts and shares are approximate.", "A shell's centre is the mean energy of the middle 80% of its filled states, over all its element's atoms, and its marks are the means around their 10% and 90% points. Its count includes its share of the bonds, so a formally empty shell has one too.", "Energies are from the Fermi level, and states are counted down to −12 eV, or −17 for Eu 5d, P 3p and Br 4p. A shell may have gaps between its marks, so its centre is a mean and needn't be a level. Weight in a distant band can pull a mark far out, and the centre too.", "Densities of states are of both spins, and are converged to about 5%, except beside narrow peaks and in dips. Those at the Fermi level are averaged over about 0.1 eV, so beside a steep edge they take in its tail.", "The rest of the states lies in shells that aren't named, such as most elements' outer s, or in no orbital, as between the atoms. Most metals' empty p shells aren't projected on, so their neighbours' counts and shares take in part of that weight.", "The d shell of Eu is wide enough to take in part of the neighbours' states, so its weight in the filled states and at the Fermi level can be too high.", "These states are calculated without spin–orbit coupling, which would split Br 4p and Eu 4f.", "The remaining notes are on the crystal's structure and ground state.", "r²SCAN can make the volume of a compound of divalent Eu 5% too small."], "caution": "Some of these results are doubtful; see the notes after them.", "structure": {"cell": {"a": 4.286, "c": 21.364}, "sites": [["Eu", "6c", 0, 0, 0.2614], ["P", "3a", 0, 0, 0], ["Br", "3b", 0, 0, 0.5]], "relaxed_in": "r²SCAN+rVV10", "starting_structure": "a measured one from the Crystallography Open Database"}, "values": {"filled_shells": {"Eu 5d": {"electrons_per_atom": 1.4, "centre_eV": -3.57, "lower_mark_eV": null, "upper_mark_eV": -0.8}, "Eu 4f": {"electrons_per_atom": 6.9, "centre_eV": -0.27, "lower_mark_eV": -0.4, "upper_mark_eV": -0.2}, "P 3p": {"electrons_per_atom": 3.9, "centre_eV": -2.28, "lower_mark_eV": -2.9, "upper_mark_eV": -1.8}, "Br 4p": {"electrons_per_atom": 5.2, "centre_eV": -6.0, "lower_mark_eV": -6.5, "upper_mark_eV": -5.5}}, "states_at_the_fermi_level_per_eV_per_atom": 0.4, "mean_states_per_eV_per_atom_in_ranges_from_the_fermi_level": {"−1.5 to 0 eV": 2.33, "−0.3 to 0 eV": 7.35, "0 to 0.3 eV": 0.17, "0 to 1.5 eV": 0.34}, "shares_at_the_fermi_level_percent": {"Eu 4f": 88, "Eu 5d": 7, "P 3p": 3, "Br 4p": 1, "the rest": 1}, "states_at_the_fermi_level_per_eV_per_atom_of_its_element": {"Eu 5d": 0.058, "Eu 4f": 0.7, "P 3p": 0.051, "Br 4p": 0.015}}, "ground_state": {"method": "r²SCAN+rVV10", "program": "our DFT code", "energy_above_hull_meV_per_atom": 0, "magnetic_order": "ferromagnetic"}, "notes_on_the_results": {"notes": ["Part of Eu 5d lies far down, among the s bands, which pull its lower mark down to −8.8 eV, so that isn't given as a value.", "Averaged over about 0.1 eV, the curve that gives the ranges' means has 0.722 at its own Fermi level, so the figures at the Fermi level depend much on how the states are smeared and sampled.", "Within 1.5 eV of the Fermi level the density of states, per eV and atom and averaged over about 0.1 eV, is highest (12.89) at −0.25 eV. It stays above half of that from −0.38 to −0.12 eV. Unaveraged, it is under 0.002, as in a gap or a very light band, from about −1.62 to −0.67 eV.", "The remaining notes are on the crystal's structure and ground state.", "Its volume ends 7% smaller than in the measured structure from which it began, which is beyond the usual error.", "r²SCAN puts europium's filled 4f states too high, which often closes a gap, and then makes its magnetic order unreliable. In that functional the crystal's electrons nearly fill whole bands, so the real one may well be a semiconductor.", "r²SCAN+rVV10 can choose the wrong magnetic order in a metal."]}, "run_times": {"this_property": ["Our DFT code, r²SCAN+rVV10 single point with density of states (4 atoms, 10×10×10 k-mesh, 18×18×18 k-mesh for the density of states, spin-polarised): 43 s on 16 vCPUs (AMD EPYC)."]}}